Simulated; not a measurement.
{"material": "amorphous Si₅₄Ba₃₈Y₈ oxynitride with 44% N", "family": "silicate glasses and oxynitrides", "design": {"base": "Si", "second": "Y", "second_percent": 8, "third": "Ba", "third_percent": 38, "fourth": null, "fourth_percent": 0, "nitrogen": 44}, "nominal_atomic_percent": {"Ba": 16.56, "N": 24.83, "O": 31.6, "Si": 23.53, "Y": 3.49}, "method": "One cell of this glass, which learned potentials quenched from the melt and DFT then relaxed. One cell's values scatter about the glass's. Springs kept the hot anions from pairing. So fast a quench leaves more disorder than a real glass has, and the composition may really crystallise or unmix. VASP then calculated the cells in r²SCAN+rVV10 at one k-point, without spin. A cell counts as relaxed if no force is over 0.15 eV/Å. A learned potential proposes how the ions follow a strain or a field, and directions in which it slides are pinned. That can leave one cell's modulus a fifth too high. The moduli are Voigt's averages, an upper bound. Neighbours are counted within 1.32 times the cation's usual distance to its three nearest anions, and their means are over the cations. The mean bond length averages each kind of bond's median. The formation energy is from the elements' crystals and molecules, whose runs had their own cutoff and k-meshes, with no correction. The electrons' responses are plain r²SCAN's. The spectrum is of independent electrons on a finer mesh, with the empty bands raised by HSE06's shift. Tauc's line is fitted where α is 30,000 to 200,000 per cm, and no gap is given where it ends well below the cells' lowest transitions. The index is at 633 nm, from ε∞ in a finite field, with that spectrum's dispersion.", "check_against_measurements": {"summary": "Against measurements on dense films and bulk glasses of oxides and oxynitrides, this method's mean error, and its root-mean-square error in a change, were: density 1% low and 5% (45 cases); Young's modulus 18% low and 21% (29 cases); index 1% high and 3% (34 cases); dielectric constant κ 3% low and 37% (76 cases); Tauc gap 13% low and 23% (31 cases, and 1 with no value). Over amorphous materials of all sorts, they were 1% high and 2% for 50 bond lengths, and 1% high and 13% for 53 coordination numbers. No formation energy or thermal conductivity was compared.", "properties": {"density": {"bar": "met", "least_change_taken_as_resolved": "12%"}, "Young's modulus": {"bar": "missed, with an error in a change of 21% (23% among films), against a bar of 11% and 64% for predicting no change", "least_change_taken_as_resolved": "26%"}, "refractive index": {"bar": "missed, with an error in a change of 4.1% among films, against a bar of 3.5% and 19% for predicting no change", "least_change_taken_as_resolved": "7%"}, "dielectric constant κ": {"bar": "missed, with an error in a change of 37% (45% among films), against a bar of 15% and 90% for predicting no change", "least_change_taken_as_resolved": "45%"}, "Tauc gap": {"bar": "missed, with an error in a change of 23%, against a bar of 9% and 39% for predicting no change", "least_change_taken_as_resolved": "26%"}, "mean bond length": {"bar": "missed, with an error in a change of 2.7% among films, against a bar of 2% and 22% for predicting no change", "least_change_taken_as_resolved": "4%"}, "mean coordination number": {"bar": "missed, with an error in a change of 13% (15% among films), against a bar of 10% and 69% for predicting no change", "least_change_taken_as_resolved": "17%"}}}, "atoms_in_the_cell": {"Ba": 17, "N": 25, "O": 32, "Si": 24, "Y": 3}, "density_g_per_cm3": 4.446, "mean_coordination": 5.432, "mean_bond_length_angstrom": 2.347, "formation_energy_ev_per_atom": -2.358, "static_dielectric_constant": 13.232, "refractive_index": 1.91, "tauc_gap_ev": 3.98, "electronic_dielectric_constant": 3.534, "hse06_gap_between_levels_at_gamma_ev": 3.528, "failures": ["It gave no elastic constants. They came out unstable, which this method's noise can cause."], "structure_from_the_learned_potential": {"cubic_cell_side_angstrom": 11.578, "positions_angstrom": {"Ba": [[0.729, 3.26, 1.335], [4.176, 8.75, 6.693], [5.965, 9.952, 11.254], [3.463, 5.204, 11.359], [4.418, 3.626, 8.107], [11.159, 0.169, 11.21], [0.979, 7.62, 0.485], [3.213, 0.26, 2.612], [7.505, 1.178, 6.653], [11.049, 0.214, 3.79], [1.513, 6.245, 7.83], [6.662, 6.426, 9.561], [10.994, 7.975, 5.736], [0.184, 1.945, 7.982], [8.447, 3.549, 11.063], [8.073, 0.636, 1.957], [10.142, 3.936, 4.376]], "N": [[11.381, 11.174, 6.419], [9.446, 0.227, 8.354], [3.699, 2.868, 0.953], [7.991, 6.368, 0.249], [3.46, 2.386, 5.23], [9.85, 9.409, 3.894], [5.455, 3.269, 3.174], [6.993, 10.394, 8.478], [2.468, 7.474, 4.809], [3.254, 4.729, 4.594], [7.481, 8.074, 4.271], [7.541, 10.966, 4.465], [4.659, 0.695, 10.896], [7.552, 0.749, 10.517], [8.879, 9.556, 6.488], [2.688, 0.036, 6.673], [8.449, 7.987, 8.826], [10.644, 5.369, 0.077], [5.162, 6.71, 4.489], [6.514, 2.274, 0.826], [3.336, 6.405, 2.275], [1.623, 10.208, 4.5], [3.868, 7.988, 11.568], [1.7, 8.311, 9.681], [10.847, 9.356, 8.575]], "O": [[6.003, 2.973, 9.831], [7.656, 4.959, 3.777], [10.364, 5.113, 8.757], [5.507, 8.15, 2.2], [2.86, 2.241, 9.778], [5.645, 11.224, 2.49], [11.034, 3.055, 10.324], [9.986, 7.451, 1.811], [11.073, 9.951, 1.526], [5.93, 3.82, 5.474], [1.517, 9.266, 7.175], [1.372, 11.037, 9.239], [0.474, 8.106, 3.132], [3.885, 6.859, 9.053], [4.118, 9.542, 9.326], [7.753, 4.963, 7.741], [5.023, 0.357, 4.992], [4.809, 1.296, 7.405], [8.978, 10.118, 10.453], [1.187, 5.089, 9.993], [10.246, 7.871, 10.873], [9.706, 3.305, 6.868], [0.985, 3.028, 4.1], [6.58, 7.955, 7.054], [2.001, 0.957, 0.385], [9.589, 5.836, 6.187], [10.455, 1.785, 1.804], [5.672, 4.801, 0.977], [1.528, 3.885, 6.62], [2.898, 9.039, 2.405], [7.994, 2.403, 4.207], [5.143, 9.519, 4.406]], "Si": [[8.386, 9.52, 4.733], [3.49, 6.349, 4.006], [6.133, 1.641, 10.841], [11.208, 4.679, 10.199], [1.402, 10.636, 6.131], [10.135, 10.569, 7.406], [3.883, 7.871, 1.666], [3.383, 8.205, 9.933], [1.92, 8.709, 3.786], [9.351, 4.778, 7.449], [3.93, 0.962, 6.063], [8.178, 11.247, 9.39], [5.941, 10.942, 4.045], [5.299, 3.242, 1.431], [6.897, 3.536, 4.065], [9.615, 8.772, 9.678], [7.669, 9.02, 7.723], [4.498, 3.576, 4.544], [5.839, 8.134, 3.9], [10.614, 8.8, 2.558], [2.099, 3.522, 5.16], [0.979, 9.52, 8.779], [9.607, 6.7, 0.333], [3.31, 1.726, 11.309]], "Y": [[3.516, 0.082, 8.942], [6.845, 6.209, 2.04], [7.185, 6.276, 5.753]]}}, "structure_relaxed_by_dft": {"cubic_cell_side_angstrom": 11.561, "positions_angstrom": {"Ba": [[0.754, 3.295, 1.353], [4.139, 8.672, 6.675], [6.0, 9.894, 11.259], [3.559, 5.151, 11.269], [4.432, 3.628, 8.078], [11.113, 0.219, 11.152], [0.983, 7.468, 0.493], [3.249, 0.263, 2.554], [7.493, 1.181, 6.65], [11.111, 0.251, 3.747], [1.402, 6.235, 7.891], [6.626, 6.446, 9.528], [11.014, 7.975, 5.675], [0.193, 1.95, 7.991], [8.367, 3.575, 11.13], [8.109, 0.572, 1.964], [10.118, 3.873, 4.341]], "N": [[11.37, 11.15, 6.382], [9.44, 0.221, 8.341], [3.696, 2.856, 0.958], [7.92, 6.496, 0.234], [3.473, 2.421, 5.308], [9.83, 9.447, 3.859], [5.432, 3.245, 3.192], [6.987, 10.364, 8.456], [2.439, 7.451, 4.754], [3.233, 4.728, 4.58], [7.478, 8.064, 4.253], [7.519, 10.958, 4.48], [4.621, 0.658, 10.918], [7.524, 0.731, 10.495], [8.873, 9.537, 6.465], [2.693, 0.042, 6.668], [8.442, 7.968, 8.799], [10.529, 5.353, 0.109], [5.15, 6.693, 4.473], [6.494, 2.188, 0.871], [3.36, 6.37, 2.241], [1.664, 10.199, 4.489], [3.901, 7.936, 11.521], [1.688, 8.312, 9.701], [10.84, 9.337, 8.544]], "O": [[5.936, 2.959, 9.877], [7.659, 4.925, 3.731], [10.361, 5.083, 8.752], [5.494, 8.151, 2.197], [2.863, 2.252, 9.757], [5.651, 11.161, 2.468], [10.985, 3.038, 10.352], [9.984, 7.494, 1.778], [11.031, 10.029, 1.494], [5.938, 3.854, 5.478], [1.529, 9.255, 7.167], [1.376, 11.037, 9.217], [0.481, 8.167, 3.068], [3.841, 6.832, 8.998], [4.126, 9.508, 9.293], [7.742, 4.962, 7.723], [5.0, 0.396, 4.934], [4.843, 1.266, 7.403], [8.967, 10.093, 10.427], [1.147, 5.111, 10.102], [10.268, 7.851, 10.83], [9.687, 3.278, 6.861], [0.99, 2.984, 4.137], [6.569, 7.922, 7.027], [1.951, 0.988, 0.385], [9.601, 5.818, 6.171], [10.387, 1.904, 1.879], [5.742, 4.731, 0.971], [1.514, 3.914, 6.647], [2.905, 9.021, 2.361], [7.975, 2.374, 4.222], [5.132, 9.508, 4.426]], "Si": [[8.376, 9.516, 4.723], [3.482, 6.334, 3.976], [6.1, 1.6, 10.855], [11.143, 4.662, 10.236], [1.416, 10.624, 6.118], [10.124, 10.551, 7.379], [3.89, 7.845, 1.636], [3.374, 8.182, 9.906], [1.934, 8.714, 3.746], [9.343, 4.76, 7.435], [3.941, 0.96, 6.063], [8.167, 11.222, 9.367], [5.927, 10.926, 4.039], [5.298, 3.193, 1.452], [6.883, 3.514, 4.057], [9.617, 8.75, 9.645], [7.662, 8.994, 7.693], [4.49, 3.59, 4.56], [5.83, 8.126, 3.902], [10.592, 8.855, 2.514], [2.1, 3.527, 5.191], [0.979, 9.514, 8.773], [9.554, 6.74, 0.322], [3.287, 1.725, 11.292]], "Y": [[3.531, 0.074, 8.935], [6.816, 6.209, 2.045], [7.203, 6.254, 5.732]]}}, "run_times": ["melt and quench on the learned potential PET-MAD-S 1.6 (with VASP's single points, to correct its pressure), 6 runs (99 to 103 atoms): 7,947 to 8,556 s each on 4 vCPUs (AMD EPYC).", "r²SCAN+rVV10 relaxation in VASP, 6 runs (99 to 103 atoms): 423 to 2,513 s each on 16 vCPUs (AMD EPYC, Intel Xeon).", "r²SCAN response to a field in VASP, 4 runs (99 to 103 atoms): 1,524 to 5,309 s each on 16 vCPUs (AMD EPYC).", "r²SCAN+rVV10 force constants in VASP, 4 runs (99 to 103 atoms): 535 to 720 s each on 16 vCPUs (AMD EPYC, Intel Xeon).", "r²SCAN+rVV10 elastic constants in VASP, 5 runs (99 to 103 atoms): 842 to 1,217 s each on 16 vCPUs (AMD EPYC, Intel Xeon).", "HSE06 levels in VASP, 4 runs (99 to 103 atoms): 263 to 359 s each on 16 vCPUs (AMD EPYC).", "r²SCAN optical spectrum in VASP, 4 runs (99 to 103 atoms): 824 to 1,383 s each on 16 vCPUs (AMD EPYC).", "r²SCAN+rVV10 elastic constants in VASP, with no result: 1,148 s on 16 vCPUs (AMD EPYC)."]}